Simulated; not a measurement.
{"formula": "BaAgIn2", "space_group": "R3m", "property": "orbital make-up of the electronic states", "method": {"name": "r²SCAN, with Löwdin's projections of the states", "program": "our DFT code", "known_error": "In our tests on 61 crystals, our DFT code and VASP agreed within 0.05 eV on a centre and 1 point on a share nine times in ten, but another choice of orbitals often changes a share by 10 to 60% of itself, and typically moves a centre by 0.1 eV, or by 0.3 for an early metal's d and 0.7 for a metal's p."}, "notes": ["Our DFT code projects the states on free atoms' orbitals, made orthogonal by Löwdin's method, and our own script averages over energy, so counts and shares are approximate.", "A shell's centre is the mean energy of the middle 80% of its filled states, over all its element's atoms, and its marks are the means around their 10% and 90% points. Its count includes its share of the bonds, so a formally empty shell has one too.", "Energies are from the Fermi level, and states are counted down to −12 eV, or −17 for Ba 5p, In 5s and In 5p. A shell may have gaps between its marks, so its centre is a mean and needn't be a level. Weight in a distant band can pull a mark far out, and the centre too.", "Densities of states are of both spins, and are converged to about 5%, except beside narrow peaks and in dips. Those at the Fermi level are averaged over about 0.1 eV, so beside a steep edge they take in its tail.", "The rest of the states lies in shells that aren't named, such as most elements' outer s, or in no orbital, as between the atoms. Most metals' empty p shells aren't projected on, so their neighbours' counts and shares take in part of that weight.", "The empty d shell of Ba is projected on for the shares, and not for the counts.", "The d shell of Ba is wide enough to take in part of the neighbours' states, so its weight at the Fermi level can be too high.", "These states are calculated without spin–orbit coupling, which would split Ba 5p and In 5p."], "structure": {"cell": {"a": 4.801, "c": 18.738}, "sites": [["Ba", "3a", 0, 0, 0], ["Ag", "3a", 0, 0, 0.1862], ["In", "3a", 0, 0, 0.5374], ["In", "3a", 0, 0, 0.7914]], "relaxed_in": "r²SCAN", "starting_structure": "a calculated one from the Alexandria database"}, "values": {"filled_shells": {"Ba 5p": {"electrons_per_atom": 6.0, "centre_eV": -14.04, "lower_mark_eV": -14.2, "upper_mark_eV": -14.0}, "Ag 4d": {"electrons_per_atom": 9.8, "centre_eV": -5.11, "lower_mark_eV": -5.8, "upper_mark_eV": -4.5}, "In 5s": {"electrons_per_atom": 1.4, "centre_eV": -5.15, "lower_mark_eV": -7.6, "upper_mark_eV": -1.6}, "In 5p": {"electrons_per_atom": 2.5, "centre_eV": -2.12, "lower_mark_eV": -6.5, "upper_mark_eV": -0.3}}, "states_at_the_fermi_level_per_eV_per_atom": 0.43, "mean_states_per_eV_per_atom_in_ranges_from_the_fermi_level": {"−1.5 to 0 eV": 0.57, "−0.3 to 0 eV": 0.58, "0 to 0.3 eV": 0.36, "0 to 1.5 eV": 0.46}, "shares_at_the_fermi_level_percent": {"In 5p": 55, "Ba 5d": 30, "In 5s": 6, "Ag 4d": 3, "the rest": 6}, "states_at_the_fermi_level_per_eV_per_atom_of_its_element": {"Ba 5d": 0.52, "Ag 4d": 0.049, "In 5s": 0.048, "In 5p": 0.48}}, "ground_state": {"method": "r²SCAN", "program": "our DFT code", "energy_above_hull_meV_per_atom": 84, "magnetic_order": "none"}, "notes_on_the_results": {"notes": ["Within 1.5 eV of the Fermi level the density of states, per eV and atom and averaged over about 0.1 eV, is highest (0.76) at −0.40 eV. It stays above half of that from −1.28 to +0.13 eV. Within 1.5 eV of the Fermi level it is lowest (0.21) at +0.50 eV.", "The remaining notes are on the crystal's structure and ground state.", "Another structure of this formula, one from Alexandria in space group P2_1/m, lies 36 meV per atom below the crystal."]}, "run_times": {"this_property": ["Our DFT code, r²SCAN single point with density of states, 2 runs (4 atoms, 9×9×9 k-mesh, 16×16×16 k-mesh for the density of states): 22 to 24 s each on 16 vCPUs (Intel Xeon).", "Of these, the runs added for the analysis of the shells (methods run: r²SCAN) used 5.9 vCPU-minutes.", "Of these, the runs added for the analysis of the Fermi level (methods run: r²SCAN) used 6.4 vCPU-minutes.", "A calculation may also rest on runs that weren't added for it."]}}